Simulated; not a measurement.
{"formula": "Sr2MnNpO6", "space_group": "P2_1/c", "property": "relaxed structure and formation energy", "method": {"name": "r²SCAN+U (U = 1.7 eV on Mn and 1 eV on Np)", "program": "dft", "known_error": "On 18 oxides and halides of Np and Pu in our tests, each left out of the fit of its elements' energies, it missed measured formation enthalpies by 0.04 eV per atom on average, but, partly against estimated enthalpies, it put some halides 0.05 to 0.27 too low."}, "notes": ["A learned potential took the relaxation's first steps, and DFT finished it. No distortion of lower symmetry was looked for, except any that an order of spins or orbitals brings, so the crystal may be unstable against one.", "The values with spin–orbit coupling rest on a further run, with no atom moved and the spins started along c. All the others leave it out.", "The hull is built from a list of measured and predicted phases of these elements, in the same method. Most of those were relaxed by a learned potential and then loosely by DFT, which in a few left the potential's cell as it was.", "The energies of the metals with a U, and of O₂, F₂ and Cl₂, each have a shift that is fitted to measured formation enthalpies.", "A label such as O1 counts that element's sites, in the structure's order.", "The formation energy is relative to fcc Sr (ferromagnetic in r²SCAN, unlike the real metal; the moments lower that metal by about 8 meV per Sr atom), Mn's fitted energy, Np's fitted energy and O₂'s fitted energy.", "Our list of phases has no other structure of this formula, so none was compared.", "The moments on neptunium are the spins alone, without the orbital moment, which opposes the spin and is usually as large or larger. The real moments on neptunium, and their order, may be quite different, or they may vanish.", "Neptunium has no stable isotope, so this crystal is radioactive.", "The formation energy isn't corrected for spin–orbit coupling.", "In our tests on oxides, the gap in r²SCAN with a U missed measured ones by 0.5 eV on average, and was about as often too wide as too narrow.", "r²SCAN+U can choose the wrong magnetic order, or give one to a crystal that really has none."], "caution": "Some of these results are doubtful; see the notes after them.", "values": {"formation_energy_eV_per_atom": -3.033, "energy_above_hull_meV_per_atom": 3, "band_gap_eV": 1.38, "gap_is_direct": false, "least_direct_gap_eV": 1.52, "density_g_per_cm3": 6.69, "volume_Å3_per_atom": 13.97, "magnetic_order": "ferromagnetic", "kind_of_order_is_decided_in_this_method": true, "net_moment_μB_per_formula_unit": 6.0, "band_gap_with_spin_orbit_eV": 1.34, "dimensions_of_bonding": 3, "is_polar": false, "nearest_neighbours_Å": {"Np–O": 2.08, "Mn–O": 2.13, "Sr–O": 2.52}, "neighbours": {"Sr": "10 O (8 at 2.52 to 2.91 and 2 at 3.30 to 3.32 Å) [2 more O at 3.50 Å]", "Mn": "6 O (2 at 2.13, 2 at 2.14 and 2 at 2.15 Å) [MnO₆ octahedron]", "Np": "6 O at 2.08 Å [NpO₆ octahedron]", "O1": "1 Np at 2.08 Å, 1 Mn at 2.14 Å and 3 Sr (1 at 2.55, 1 at 2.80 and 1 at 2.87 Å)", "O2": "1 Np at 2.08 Å, 1 Mn at 2.15 Å and 3 Sr (1 at 2.55, 1 at 2.79 and 1 at 2.91 Å)", "O3": "1 Np at 2.08 Å, 1 Mn at 2.13 Å and 4 Sr (2 at 2.52 to 2.64 and 2 at 3.30 to 3.32 Å)"}, "shortest_distances_of_other_pairs_Å": {"Sr–Mn": 3.4, "Sr–Np": 3.41}, "lowest_mixture_of_other_formulas": [{"formula": "Sr2Np2O7", "space_group": "P2_1/m", "share_of_atoms": 0.55, "formation_energy_eV_per_atom": -3.383, "structure_is_by_analogy": true}, {"formula": "Sr2Mn2O5", "space_group": "Pbam", "share_of_atoms": 0.45, "formation_energy_eV_per_atom": -2.611, "structure_is_from": "the Materials Project"}], "energy_above_that_mixture_meV_per_atom": 3}, "structure": {"cell": {"a": 5.806, "b": 5.86, "c": 10.05, "beta": 125.17}, "sites": [["Sr", "4e", 0.2415, 0.0361, 0.749], ["Mn", "2a", 0, 0, 0], ["Np", "2d", 0.5, 0, 0.5], ["O", "4e", 0.1771, 0.2081, 0.4614], ["O", "4e", 0.2511, 0.7161, 0.4585], ["O", "4e", 0.3298, 0.0206, 0.2533]], "relaxed_in": "r²SCAN+U (U = 1.7 eV on Mn and 1 eV on Np)", "before_relaxation": {"source": "a calculated one from the Alexandria database", "space_group": "P2_1/c", "cell": {"a": 5.859, "b": 5.937, "c": 10.15, "beta": 125.14}, "sites": [["Sr", "4e", 0.2404, 0.039, 0.7488], ["Mn", "2a", 0, 0, 0], ["Np", "2d", 0.5, 0, 0.5], ["O", "4e", 0.1761, 0.2036, 0.4596], ["O", "4e", 0.2528, 0.7174, 0.4553], ["O", "4e", 0.3375, 0.0244, 0.2562]]}}, "notes_on_the_results": {"notes": ["Through its 10 O, Sr shares faces with 2 Sr, 2 Mn and 2 Np, edges with 4 Sr, 2 Mn and 2 Np, and corners with 8 Sr. Through its 6 O, Mn shares faces with 4 Sr, edges with 4 Sr, and corners with 6 Np. Through its 6 O, Np shares faces with 4 Sr, edges with 4 Sr, and corners with 6 Mn.", "Occupations of the d and f shells' natural orbitals, out of 1 for each spin, with U = 1.7 eV on Mn and 1 eV on Np: Mn, majority 0.99 × 3, 0.94 × 2 and minority 0.11 × 2, 0.04 × 2, 0.03; Np, majority 1.00, 0.43 × 3, 0.15, 0.14, 0.13 and minority 0.22 × 3, 0.11 × 3, 0.00. These 5f orbitals are found without spin–orbit coupling, which would mix them, so the real states are combinations of them.", "The electrons with a U may settle in several states, and this is the lowest that a search found in this cell.", "The band gap is indirect, from Γ to the zone-boundary point k = (0, 0.5, 0.5). Both edges of the gap belong to the majority spin. The least direct gap within one spin lies at Γ. Here k is in the reciprocal axes of the conventional cell."]}, "run_times": {"relaxation_and_ground_state": ["The learned potential PET-OMat, first guess at the structure, which DFT may not use (20 atoms): 14 s on 4 vCPUs (AMD EPYC).", "r²SCAN+U single point, 8 runs (20 atoms, spin-polarised): from 14 s (24 k-points, light settings) to 26 s (36 k-points) on 4 vCPUs (AMD EPYC), summing to 2.6 min.", "r²SCAN+U single point, 18 runs (spin-polarised): from 11 s (20 atoms, 36 k-points, light settings) to 3.0 min (40 atoms, 80 k-points) on 16 vCPUs, summing to 13 min.", "r²SCAN+U search for the lowest filling of the orbitals, 2 runs (20 atoms, 8 k-points, spin-polarised, light settings): 10 to 82 s each on 4 vCPUs (AMD EPYC).", "r²SCAN+U relaxation, 3 runs (spin-polarised): from 1.9 min (20 atoms, 36 k-points, 7 steps) to 2.3 min (40 atoms, 16 k-points, 8 steps) on 16 vCPUs, summing to 6.3 min.", "r²SCAN+U single point with band energies, 4 runs (20 atoms, spin-polarised): from 12 s (24 k-points, bands at 16 k-points) to 65 s (150 k-points, bands at 9 k-points) on 16 vCPUs, summing to 2.5 min.", "r²SCAN+U+SOC single point with band energies (20 atoms, 24 k-points, bands at 16 k-points): 67 s on 16 vCPUs (AMD EPYC).", "Together these used 6.5 vCPU-hours."]}}